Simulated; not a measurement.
{"material": "A free film of antipolar orthorhombic (Pbca) Hf0.5Zr0.5O2 with (211) faces, 5 layers of cations thick, at +1.5% biaxial strain, bare", "series": ["A free film of antipolar orthorhombic (Pbca) Hf0.5Zr0.5O2 with (211) faces, 5 layers of cations thick, bare. What changes is the strain.", "A free film of Hf0.5Zr0.5O2 with faces that come from the fluorite cube's {111}, 5 layers of cations thick, at +1.5% biaxial strain, bare. What changes is the phase and its face.", "A free film of a compound in the phase antipolar orthorhombic (Pbca) with (211) faces, 5 layers of cations thick, at +1.5% biaxial strain, bare. What changes is the compound."], "method": "Plane-wave PAW DFT in VASP 6.6.1, with static nuclei and a 600 eV cutoff, on a neutral periodic film of Zr20Hf20O80 with 14 Å of vacuum and a dipole correction. It was cut from the crystal's r²SCAN+rVV10 structure (indexed on a cell of 10.023, 5.238 and 5.063 Å at 90.0°, 90.0° and 90.0°), with a face of 7.395 × 12.577 Å at 88.9°. Hf and Zr fill alternate planes, which cross the film. Energies are on a 1×1 k-mesh that is shifted off Γ. Levels are on a 2×2 one with Γ, which can miss a band's edge, and so are HSE06's energies, as differences from r²SCAN+rVV10's. One-shot HSE06 is HSE06's energy and levels on r²SCAN+rVV10's orbitals, without self-consistency. There is no vibrational energy, substrate or electrode. The learned potential PET-MAD, with an electrostatic term of ours, relaxed 844 arrangements of a face on 1 cut between the layers of cations, with the inside held, and then 31 whole films. It also relaxed 9 starts made from the forms that like films take at another thickness or strain, in a smaller cell or in a like compound, or from its own with Hf and Zr exchanged. With steps from PET-MAD, r²SCAN+rVV10 relaxed 4 structures, and this is the lowest that keeps the phase. The others ended +0.35, +0.41 and -0.55 eV from it. No larger cell was searched, and no other phase unless this film or a like one fell into it. Every atom was free, with no symmetry. The other functionals' values are single points on that structure and on its crystal's. By our own marks, a film keeps its phase if at most a twentieth of its middle layers' bonds break, as few are new, and as vectors they lie within 0.35 Å of the crystal's on average. A bond that moves by over 1.2 Å counts as broken.", "known_errors": ["r²SCAN+rVV10's bare surface energies, as means over Wulff shapes, against 17 measured on oxides, nearly all by calorimetry on powders: 28% off on average (our mark is 25%), and 7 are too large in size; the changes between them are 79% off (mark 50%), and 37 of 49 go the right way. This missed our marks. The measurements disagree too: monoclinic ZrO2 has 3.45 J/m² by its heat of solution (Radha et al., 2009), and 1.93 by that of adsorbing water (Drazin and Castro, 2015).", "r²SCAN+rVV10's shifts of the outer atoms, against 18 from diffraction on TiO2, Al2O3, MgO and ZnO: 64% off on average (our mark is 40%), and 12 are too large in size; 16 of 18 have the right sign. This missed our marks.", "The crystals' ionisation energies in HSE06, one-shot or self-consistent, against 9 from photoemission on oxides and GaN: 7% off on average (our mark is 10%), and 3 are too large in size; the changes between them are 71% off (mark 50%), and 24 of 27 go the right way. This missed our marks.", "A search with twice the effort, from another seed, found a lower form, by over 0.02 J/m², in 0 of 40 bare films that keep their phase. The largest gain was 0.00 J/m², or 0% of their mean surface energy.", "The records give the forms so found, but a film with no such start may have missed as much.", "In PBEsol, Quantum ESPRESSO's energies for each area differ from VASP's by 1.1% on average, in 82 of our bare films.", "On average over the 306 of our bare Hf0.5Zr0.5O2 films that had both, one-shot HSE06 differs from self-consistent HSE06 by 0.2% in the energy for each area, +0.05 eV (+0.6%) in the ionisation energy and +0.13 eV (+2.4%) in the gap."], "doubts": ["Some of these results are doubtful; see the notes after them."], "thickness_at_the_crystal's_density_nm": 1.45, "r²SCAN+rVV10_phase": "Of the 106 bonds that its middle has as cut, it has broken 0, and it has made 0 new. As vectors they lie 0.03 Å from the crystal's. The coordination there is 6.8. So it keeps its phase. It is only metastable, as another film that was found lies 0.55 eV a cell (14 meV per cation) lower in r²SCAN+rVV10, at the same lattice. Of the 106 bonds that that one's middle has as cut, it has broken 16, and it has made 4 new. As vectors they lie 0.41 Å from the crystal's. The coordination there is 6.8. So it has left its phase, as it was cut. Of the compound's crystals that we calculated, each turned and strained to fit, the nearest to its middle is monoclinic (P2₁/c), with the atoms a root-mean-square 0.49 Å off, and the next is polar orthorhombic (Pca2₁), at 0.52 Å. That is no close fit.", "energies": {"about": "The film's energy over that of its crystal under the same strain, for the area of its two faces, so it's their mean.", "surface_energy_J_per_m2": {"r²SCAN+rVV10": 1.618, "r²SCAN": 1.373, "PBEsol": 1.307, "LDA": 1.545, "one-shot HSE06": 1.259, "spread_as_percent_of_the_main_value": 22}, "the_compound's_usual_phase": "monoclinic (P2₁/c)", "the_film's_energy_over_that_phase's_crystal_meV_per_cation": {"r²SCAN+rVV10": 510.0, "r²SCAN": 452.6, "PBEsol": 440.5, "LDA": 513.8, "one-shot HSE06": 439.2}, "its_own_crystal's_part_of_that_meV_per_cation": {"r²SCAN+rVV10": 40.5, "r²SCAN": 54.1, "PBEsol": 61.3, "LDA": 65.3, "one-shot HSE06": 73.7}}, "r²SCAN+rVV10_stress": {"about": "The film's stress beyond its crystal's, as the mean of its two faces. It's positive where a face would shrink, and x is along the cell's first axis.", "surface_stress_N_per_m": {"xx": 3.29, "yy": 3.55, "xy": 0.0}, "the_crystal's_own_GPa": {"xx": 5.78, "yy": 5.99, "xy": 0.52}}, "levels_eV": {"the_top's_vacuum_over_the_bottom's": {"r²SCAN+rVV10": -0.05, "r²SCAN": -0.05, "PBEsol": -0.04, "LDA": -0.04}, "about_the_edges": "Against the vacuum beside each face. The film's own edges are its last filled and first empty levels, wherever in the film they lie. The crystal's edges are those of the bulk, placed by the mean potential at the middle layers' cations, so they leave out surface states and confinement.", "the_film's_own_edges": {"r²SCAN+rVV10": {"top": {"ionisation_energy": 6.95, "electron_affinity": 2.88}, "bottom": {"ionisation_energy": 6.99, "electron_affinity": 2.93}, "gap": 4.06}, "one-shot HSE06": {"top": {"ionisation_energy": 7.69, "electron_affinity": 2.42}, "bottom": {"ionisation_energy": 7.74, "electron_affinity": 2.46}, "gap": 5.27}}, "the_crystal's_edges": {"r²SCAN+rVV10": {"top": {"ionisation_energy": 7.32, "electron_affinity": 2.93}, "bottom": {"ionisation_energy": 7.36, "electron_affinity": 2.98}, "gap": 4.38}, "one-shot HSE06": {"top": {"ionisation_energy": 8.07, "electron_affinity": 2.46}, "bottom": {"ionisation_energy": 8.12, "electron_affinity": 2.51}, "gap": 5.61}}}, "r²SCAN+rVV10_structure": {"about": "Coordinations are Hoppe's effective ones, with their weighted bond lengths. An anion's charge is Bader's, with its hydrogens'. A face's anions are those down to 1.2 Å under its outer layer of cations.", "space_group_within_0.05_A": "P1", "its_cut_leaves_two_like_faces": true, "the_crystal": {"coordination": 6.8, "bond_A": 2.152, "bader_charge_e": 2.68, "anions": ["8 O on 3 cations at 2.12 Å, -1.33 e", "8 O on 4 cations at 2.19 Å, -1.34 e"]}, "layers_of_cations_from_the_top": {"coordination": [5.6, 6.8, 6.8, 6.8, 5.6], "bond_A": [2.123, 2.15, 2.151, 2.15, 2.123], "bader_charge_e": [2.64, 2.68, 2.68, 2.67, 2.64]}, "spacings_between_them_A": [2.917, 2.912, 2.912, 2.916], "their_changes_from_the_crystal's_percent": [0.3, 0.1, 0.1, 0.2], "each_face's_anions_and_any_foreign_ones_inside": {"top": ["3 O on 2 cations at 1.99 Å, -1.26 e", "8 O on 3 cations at 2.18 Å, -1.34 e", "4 O on 4 cations at 2.20 Å, -1.34 e"], "bottom": ["3 O on 2 cations at 2.00 Å, -1.25 e", "8 O on 3 cations at 2.18 Å, -1.34 e", "4 O on 4 cations at 2.20 Å, -1.34 e"]}, "cell_A": [[7.395, 0.0, 0.0], [0.251, 12.574, 0.0], [0.0, 0.0, 27.9]], "fractional_positions": {"O": "0.4921 0.0831 0.7496; 0.8768 0.9829 0.7427; 0.6106 0.4898 0.7414; 0.7488 0.2634 0.7407; 0.2091 0.7474 0.7367; 0.2347 0.2786 0.7354; 0.7280 0.7654 0.7328; 0.9940 0.5023 0.7182; 0.2394 0.9454 0.7163; 0.9886 0.1630 0.6890; 0.4774 0.6661 0.6885; 0.9720 0.6891 0.6772; 0.3441 0.4540 0.6756; 0.4763 0.2023 0.6755; 0.6116 0.9469 0.6754; 0.7347 0.3692 0.6647; 0.9795 0.9021 0.6477; 0.0924 0.3205 0.6390; 0.3568 0.8157 0.6381; 0.2399 0.0821 0.6372; 0.7156 0.5785 0.6350; 0.7362 0.1067 0.6303; 0.2197 0.6076 0.6244; 0.7191 0.7738 0.6105; 0.4716 0.3295 0.5952; 0.9772 0.4969 0.5851; 0.4702 0.9909 0.5823; 0.4744 0.5252 0.5752; 0.9679 0.0213 0.5748; 0.8409 0.2800 0.5715; 0.0973 0.7840 0.5694; 0.2181 0.1908 0.5625; 0.4618 0.7389 0.5433; 0.5942 0.1443 0.5338; 0.8379 0.6433 0.5332; 0.7243 0.9093 0.5330; 0.2087 0.4076 0.5300; 0.2232 0.9379 0.5234; 0.7129 0.4342 0.5193; 0.2078 0.6040 0.5075; 0.9630 0.1544 0.4923; 0.4667 0.3227 0.4816; 0.9571 0.8183 0.4774; 0.9671 0.3506 0.4718; 0.4531 0.8494 0.4684; 0.3361 0.1097 0.4673; 0.5798 0.6130 0.4655; 0.7100 0.0152 0.4577; 0.9530 0.5641 0.4384; 0.0783 0.9730 0.4298; 0.3321 0.4733 0.4294; 0.7010 0.2330 0.4266; 0.2096 0.7377 0.4264; 0.7099 0.7653 0.4185; 0.2027 0.2602 0.4158; 0.6986 0.4290 0.4050; 0.4534 0.9840 0.3890; 0.9613 0.1491 0.3769; 0.4440 0.6493 0.3707; 0.4601 0.1792 0.3669; 0.9369 0.6767 0.3636; 0.8168 0.9378 0.3628; 0.0817 0.4365 0.3610; 0.1915 0.8517 0.3525; 0.4357 0.3854 0.3361; 0.6981 0.5564 0.3258; 0.8294 0.2998 0.3256; 0.5640 0.8078 0.3236; 0.2052 0.0686 0.3234; 0.7032 0.0927 0.3134; 0.1937 0.5927 0.3124; 0.1749 0.2576 0.2829; 0.9307 0.8130 0.2821; 0.4613 0.9914 0.2680; 0.9439 0.4760 0.2662; 0.9617 0.0112 0.2649; 0.4273 0.4944 0.2608; 0.5654 0.2680 0.2585; 0.2964 0.7694 0.2584; 0.6816 0.6678 0.2504", "Hf": "0.9899 0.8521 0.7155; 0.5243 0.3529 0.7133; 0.2747 0.1185 0.7106; 0.7374 0.6091 0.7083; 0.9930 0.1734 0.6126; 0.4915 0.6762 0.6100; 0.7407 0.9394 0.6085; 0.2436 0.4362 0.6063; 0.4860 0.0010 0.5062; 0.9810 0.5038 0.5058; 0.7345 0.2652 0.5023; 0.2294 0.7666 0.5016; 0.4696 0.3309 0.4035; 0.9713 0.8287 0.4013; 0.2269 0.0908 0.3991; 0.7151 0.5938 0.3981; 0.9744 0.1525 0.3029; 0.7244 0.9250 0.2944; 0.1983 0.4268 0.2927; 0.4568 0.6603 0.2905", "Zr": "0.7198 0.0935 0.7120; 0.9802 0.3292 0.7093; 0.4532 0.8353 0.7070; 0.2034 0.6049 0.6991; 0.4642 0.1648 0.6026; 0.9519 0.6677 0.6013; 0.2075 0.9280 0.5998; 0.7075 0.4267 0.5976; 0.9491 0.9919 0.4990; 0.4434 0.4930 0.4984; 0.1970 0.2537 0.4955; 0.6919 0.7558 0.4950; 0.9334 0.3222 0.3947; 0.4382 0.8189 0.3918; 0.6858 0.0815 0.3917; 0.1847 0.5840 0.3885; 0.4421 0.1480 0.2922; 0.8997 0.6398 0.2887; 0.6550 0.4050 0.2866; 0.1841 0.9006 0.2844"}}, "notes_on_the_results": {"doubts": ["No barrier towards the lower film was calculated, so this one may only rest on a shoulder on the way there."]}, "run_times": ["a crystal's r²SCAN+rVV10 relaxation in VASP, with steps from PET-MAD, 6 runs (12 to 24 atoms): 246 to 776 s each on 16 vCPUs (AMD EPYC, Intel Xeon).", "a search of the faces with the learned potential PET-MAD, 2 runs (120 atoms): 750 to 1,885 s each on 16 vCPUs (AMD EPYC, Intel Xeon).", "a film's r²SCAN+rVV10 relaxation in VASP, with steps from PET-MAD, 4 runs (120 atoms): 1,058 to 1,330 s each on 32 vCPUs (AMD EPYC, Intel Xeon).", "relaxations with the learned potential PET-MAD, 2 runs (120 atoms): 85 to 91 s each on 8 vCPUs (Intel Xeon).", "a film's single points in VASP, in r²SCAN+rVV10, r²SCAN, PBEsol and the LDA, with Bader's charges by critic2 (120 atoms): 2,288 s on 32 vCPUs (AMD EPYC).", "a film's one-shot HSE06 single point in VASP, after one in r²SCAN+rVV10 (120 atoms): 6,131 s on 32 vCPUs (Intel Xeon).", "a crystal's single points in VASP, in r²SCAN+rVV10, r²SCAN, PBEsol and the LDA, with Bader's charges by critic2, 2 runs (24 atoms): 365 to 374 s each on 8 vCPUs (AMD EPYC).", "a crystal's one-shot HSE06 single point in VASP, after one in r²SCAN+rVV10, 3 runs (24 atoms): 281 to 952 s each on 16 vCPUs (AMD EPYC, Intel Xeon).", "a crystal's single points in VASP, in r²SCAN+rVV10, r²SCAN, PBEsol and the LDA, with Bader's charges by critic2, 2 runs (12 to 24 atoms): 322 to 505 s each on 16 vCPUs (AMD EPYC).", "a crystal's one-shot HSE06 single point in VASP, after one in r²SCAN+rVV10 (12 atoms): 210 s on 8 vCPUs (AMD EPYC)."]}